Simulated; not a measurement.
{"formula": "Ca2Al3O6F", "space_group": "P-1", "property": "relaxed structure and formation energy", "method": {"name": "r²SCAN", "program": "dft", "known_error": "On oxides and halides in our tests, it missed measured formation enthalpies by 0.07 eV per atom and volumes by 1% on average. Its competing phases and elements may have used any of our builds. Put on one zero, their energies agreed within 0.13 meV per atom in nine of ten, but about one magnetic run in fifty ended in another state."}, "notes": ["The hull is built from a list of measured and predicted phases of these elements, in the same method. Most of those were relaxed by a learned potential and then loosely by DFT, which in a few left the potential's cell as it was.", "A label such as Ca1 counts that element's sites, in the structure's order.", "The formation energy is relative to fcc Ca, fcc Al, O₂ molecules and F₂ molecules.", "Our list of phases has no other structure of this formula, so none was compared.", "The relaxed crystal is itself among the listed phases, one from the Materials Project.", "The gap in r²SCAN is typically 20 to 30% too narrow, by our tests."], "values": {"formation_energy_eV_per_atom": -3.432, "energy_above_hull_meV_per_atom": 10, "cohesive_energy_eV_per_atom": 6.17, "band_gap_eV": 5.27, "gap_is_direct": false, "least_direct_gap_eV": 5.29, "density_g_per_cm3": 3.05, "volume_Å3_per_atom": 12.51, "magnetic_order": "none", "dimensions_of_bonding": 3, "is_polar": false, "nearest_neighbours_Å": {"Al–O": 1.73, "Ca–F": 2.29, "Ca–O": 2.34}, "neighbours": {"Ca1 and Ca4": "1 F at 2.29 to 2.34 Å and 7 O at 2.34 to 2.69 Å", "Ca2": "7 O at 2.36 to 3.14 Å, 2 F at 2.44 and 2.55 Å and 3 Al (1 at 3.10, 1 at 3.18 and 1 at 3.26 Å)", "Ca3": "4 F at 2.32 to 2.46 Å and 3 O (2 at 2.48 and 1 at 2.55 Å)", "Al1, Al2, Al3, Al4, Al5 and Al6": "4 O at 1.73 to 1.80 Å [AlO₄ tetrahedron, angles 101 to 120°]", "O1, O2, O3, O5, O6, O7, O9, O10, O11 and O12": "2 Al at 1.74 to 1.80 Å (116 to 128° apart) and 2 Ca at 2.34 to 2.69 Å", "O4": "2 Al at 1.73 and 1.75 Å (125° apart) and 2 Ca at 2.47 and 3.14 Å", "O8": "2 Al at 1.74 Å (125° apart) and 2 Ca at 2.62 and 2.88 Å", "F1 and F2": "4 Ca at 2.29 to 2.55 Å"}, "shortest_distances_of_other_pairs_Å": {"Al–Al": 2.99, "Ca–Ca": 3.07}, "lowest_mixture_of_other_formulas": [{"formula": "CaAl2O4", "space_group": "P2_1/m", "share_of_atoms": 0.875, "formation_energy_eV_per_atom": -3.327, "structure_is_from": "the Materials Project"}, {"formula": "CaF2", "space_group": "Fm-3m", "share_of_atoms": 0.125, "formation_energy_eV_per_atom": -4.245, "structure_is_from": "the Materials Project"}], "energy_above_that_mixture_meV_per_atom": 10}, "structure": {"cell": {"a": 6.975, "b": 10.222, "c": 10.242, "alpha": 114.59, "beta": 103.24, "gamma": 103.44}, "sites": [["Ca", "2i", 0.1645, 0.3674, 0.4028], ["Ca", "2i", 0.1895, 0.9718, 0.33], ["Ca", "2i", 0.2172, 0.0013, 0.9912], ["Ca", "2i", 0.2393, 0.4021, 0.0301], ["Al", "2i", 0.0049, 0.453, 0.7621], ["Al", "2i", 0.236, 0.2313, 0.6915], ["Al", "2i", 0.3374, 0.6756, 0.7254], ["Al", "2i", 0.3348, 0.9479, 0.6793], ["Al", "2i", 0.3951, 0.7296, 0.0469], ["Al", "2i", 0.4474, 0.6942, 0.4536], ["O", "2i", 0.0286, 0.2806, 0.7427], ["O", "2i", 0.1098, 0.5092, 0.6466], ["O", "2i", 0.1391, 0.5916, 0.9575], ["O", "2i", 0.1611, 0.0393, 0.6518], ["O", "2i", 0.2303, 0.8214, 0.7434], ["O", "2i", 0.2491, 0.5389, 0.2812], ["O", "2i", 0.2911, 0.2504, 0.5411], ["O", "2i", 0.404, 0.8671, 0.5195], ["O", "2i", 0.4149, 0.9194, 0.1669], ["O", "2i", 0.4511, 0.6279, 0.5863], ["O", "2i", 0.4573, 0.3483, 0.8643], ["O", "2i", 0.4882, 0.2592, 0.0874], ["F", "2i", 0.0343, 0.1547, 0.9564], ["F", "2i", 0.1393, 0.1295, 0.2101]], "relaxed_in": "r²SCAN", "before_relaxation": {"source": "a calculated one from the Materials Project", "space_group": "P-1", "cell": {"a": 7.098, "b": 10.329, "c": 10.365, "alpha": 114.93, "beta": 103.2, "gamma": 102.94}, "sites": [["Ca", "2i", 0.1655, 0.3688, 0.4043], ["Ca", "2i", 0.1926, 0.9698, 0.3511], ["Ca", "2i", 0.2186, 0.0034, 0.9988], ["Ca", "2i", 0.2396, 0.4022, 0.0301], ["Al", "2i", 0.0077, 0.4566, 0.7618], ["Al", "2i", 0.2449, 0.2372, 0.6933], ["Al", "2i", 0.3373, 0.681, 0.7272], ["Al", "2i", 0.3436, 0.9524, 0.6793], ["Al", "2i", 0.3914, 0.7294, 0.0468], ["Al", "2i", 0.445, 0.6915, 0.4534], ["O", "2i", 0.0345, 0.2839, 0.7396], ["O", "2i", 0.1103, 0.5172, 0.6489], ["O", "2i", 0.138, 0.5927, 0.9578], ["O", "2i", 0.1731, 0.0412, 0.6369], ["O", "2i", 0.239, 0.831, 0.7464], ["O", "2i", 0.2464, 0.5376, 0.2816], ["O", "2i", 0.2977, 0.2596, 0.5447], ["O", "2i", 0.4049, 0.866, 0.5151], ["O", "2i", 0.4071, 0.9167, 0.1715], ["O", "2i", 0.4496, 0.6285, 0.5878], ["O", "2i", 0.4606, 0.35, 0.8671], ["O", "2i", 0.4929, 0.2564, 0.0861], ["F", "2i", 0.0462, 0.1533, 0.9512], ["F", "2i", 0.1358, 0.1332, 0.2087]]}}, "notes_on_the_results": {"notes": ["DFT reaches this structure both by itself and after a learned potential has taken the relaxation's first steps. No distortion of lower symmetry was looked for, except any that an order of spins or orbitals brings, so the crystal may be unstable against one.", "Through their 7 O and 1 F, Ca1 and Ca4 each share edges with 4 Ca and 5 Al, and corners with 2 Ca and 4 Al. Through its 7 O and 2 F, Ca2 shares a face with 1 Ca, edges with 5 Ca and 5 Al, and corners with 4 Al. Through its 3 O and 4 F, Ca3 shares faces with 2 Ca, edges with 3 Ca, and corners with 2 Ca and 6 Al. Through their 4 O, Al1, Al2 and Al6 each share edges with 3 Ca, and corners with 2 Ca and 4 Al (Al–O–Al 117 to 128°). Through their 4 O, Al3 to Al5 each share edges with 2 Ca, and corners with 4 Ca and 4 Al (Al–O–Al 116 to 128°).", "No moments survive from a start with parallel spins.", "The band gap is indirect, from a point near k = (−0.29, 0.14, 0.09) to Γ. At their nearest, the two edges' k-points lie 0.26 Å⁻¹ apart. The least direct gap lies at Γ. Here k is in the reciprocal axes of the conventional cell."]}, "run_times": {"relaxation_and_ground_state": ["The learned potential PET-MAD, first guess at the structure, which DFT may not use (48 atoms): 19 s on 4 vCPUs (Intel Xeon).", "r²SCAN single point, 2 runs (48 atoms): 72 s (16 k-points, spin-polarised) and 2.2 min (80 k-points) on 4 vCPUs (Intel Xeon 6975P-C).", "r²SCAN single point (48 atoms, 16 k-points, spin-polarised): 3 s on one H100 GPU.", "r²SCAN relaxation (48 atoms, 16 k-points, 5 steps): 17 s on 16 vCPUs (AMD EPYC).", "r²SCAN relaxation (48 atoms, 12 k-points, 6 steps): 40 s on 4 vCPUs (Intel Xeon 6975P-C).", "r²SCAN single point with band energies (48 atoms, 16 k-points, bands at 77 k-points): 37 s on 16 vCPUs (AMD EPYC).", "r²SCAN single point with band energies, 2 runs (48 atoms, 16 k-points): 45 s (bands at 15 k-points) and 67 s (bands at 22 k-points) on 4 vCPUs (Intel Xeon).", "Together these used 39 vCPU-minutes and 3 s of an H100."]}}